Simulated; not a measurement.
{"formula": "La6Ir2In", "space_group": "C2/m", "property": "electric field gradients and quadrupole couplings", "method": {"name": "r²SCAN", "program": "dft", "known_error": "These runs use's own PAW data, which differ from the ground state's."}, "notes": ["The gradients are for atoms at rest. Vzz is the tensor's principal value of largest size. A coupling is the size of eQVzz/h, for the isotope's tabulated quadrupole moment Q (Stone, IAEA, INDC(NDS)-0833, 2021). A site's number counts its element's sites in the structure's order.", "Spin–orbit coupling is left out, which can move the gradients at and beside Ir and In. In our tests it moved some heavy elements' by next to nothing, and Bi's in Bi₂Se₃ by over half.", "At La1, La2, La3 and In, a coarser mesh of k-points may change the gradient by up to a quarter, or by 0.04 × 10²¹ V/m² where it is small."], "caution": "Some of these results are doubtful; see the notes after them.", "values": {"sites": {"La1": {"Vzz_1e21_V_per_m2": -10.7, "asymmetry": 0.58, "isotope": "139La", "quadrupole_coupling_size_MHz": 53.3, "highest_NQR_line_MHz": 11.0}, "La2": {"Vzz_1e21_V_per_m2": -11.6, "asymmetry": 0.55, "isotope": "139La", "quadrupole_coupling_size_MHz": 57.9, "highest_NQR_line_MHz": 12.0}, "La3": {"Vzz_1e21_V_per_m2": 6.31, "asymmetry": 0.98, "isotope": "139La", "quadrupole_coupling_size_MHz": 31.4, "highest_NQR_line_MHz": 6.04}, "Ir": {"Vzz_1e21_V_per_m2": 29.9, "asymmetry": 0.24, "Vzz_axis": "towards a neighbouring La", "isotope": "191Ir", "quadrupole_coupling_size_MHz": 590, "highest_NQR_line_MHz": 298}, "In": {"Vzz_1e21_V_per_m2": -2.17, "asymmetry": 0.31, "isotope": "115In", "quadrupole_coupling_size_MHz": 40.6, "highest_NQR_line_MHz": 6.71}}}, "structure": {"cell": {"a": 11.337, "b": 5.033, "c": 9.502, "beta": 96.17}, "sites": [["La", "4i", 0.0913, 0, 0.3602], ["La", "4i", 0.2998, 0, 0.8952], ["La", "4i", 0.39, 0, 0.3279], ["Ir", "4i", 0.2565, 0, 0.6162], ["In", "2a", 0, 0, 0]], "relaxed_in": "r²SCAN", "starting_structure": "a calculated one from the Alexandria database"}, "ground_state": {"method": "r²SCAN", "program": "dft", "energy_above_hull_meV_per_atom": 77, "magnetic_order": "none"}, "notes_on_the_results": {"notes": ["By Löwdin's projections in the DFT code, Ir's d orbitals hold 7.99 electrons, and dxy + dx²−y² − (dxz + dyz)/2 − dz² is +0.08, with z along the axis of Vzz. These counts move charge from anions to cations, so they compare only between sites with like neighbours, and to about 0.03 electron. A positive imbalance makes Vzz more positive, but uneven p orbitals, which aren't counted, often outweigh it.", "The gradient at Ir is less sure than the known error says.", "Where the asymmetry is near 1, Vzz's sign and axis say little."]}, "run_times": {"this_property": ["r²SCAN single point with electric field gradients (9 atoms, 1,512 k-points): 2.1 min on 16 vCPUs (Intel Xeon).", "r²SCAN single point with electric field gradients on a coarser k-mesh as a check (9 atoms, 800 k-points): 3.4 min on 4 vCPUs (Intel Xeon).", "r²SCAN single point (9 atoms, 360 k-points): 18 s on 16 vCPUs (Intel Xeon).", "Together these used 52 vCPU-minutes."]}}